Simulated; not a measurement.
{"formula": "Sr6In5Sn", "space_group": "Cmmm", "property": "orbital make-up of the electronic states", "method": {"name": "r²SCAN, with Löwdin's projections of the states", "program": "our DFT code", "known_error": "In our tests on 61 crystals, our DFT code and VASP agreed within 0.05 eV on a centre and 1 point on a share nine times in ten, but another choice of orbitals often changes a share by 10 to 60% of itself, and typically moves a centre by 0.1 eV, or by 0.3 for an early metal's d and 0.7 for a metal's p."}, "notes": ["Our DFT code projects the states on free atoms' orbitals, made orthogonal by Löwdin's method, and our own script averages over energy, so counts and shares are approximate.", "A shell's centre is the mean energy of the middle 80% of its filled states, over all its element's atoms, and its marks are the means around their 10% and 90% points. Its count includes its share of the bonds, so a formally empty shell has one too.", "Energies are from the Fermi level, and states are counted down to −17 eV. A shell may have gaps between its marks, so its centre is a mean and needn't be a level. Weight in a distant band can pull a mark far out, and the centre too.", "Densities of states are of both spins, and are converged to about 5%, except beside narrow peaks and in dips. Those at the Fermi level are averaged over about 0.1 eV, so beside a steep edge they take in its tail.", "The rest of the states lies in shells that aren't named, such as most elements' outer s, or in no orbital, as between the atoms. Most metals' empty p shells aren't projected on, so their neighbours' counts and shares take in part of that weight.", "The empty d shell of Sr is projected on for the shares, and not for the counts.", "The d shell of Sr is wide enough to take in part of the neighbours' states, so its weight at the Fermi level can be too high.", "These states are calculated without spin–orbit coupling, which would split In 5p and Sn 5p."], "structure": {"cell": {"a": 5.766, "b": 17.426, "c": 7.956}, "sites": [["Sr", "4k", 0, 0, 0.2557], ["Sr", "8n", 0, 0.3365, 0.2507], ["In", "2b", 0.5, 0, 0], ["In", "4i", 0, 0.1692, 0], ["In", "4j", 0, 0.177, 0.5], ["Sn", "2c", 0.5, 0, 0.5]], "relaxed_in": "r²SCAN", "starting_structure": "a calculated one from the Alexandria database"}, "values": {"filled_shells": {"In 5s": {"electrons_per_atom": 1.6, "centre_eV": -5.17, "lower_mark_eV": -6.1, "upper_mark_eV": -2.9}, "In 5p": {"electrons_per_atom": 2.6, "centre_eV": -1.25, "lower_mark_eV": -3.4, "upper_mark_eV": -0.3}, "Sn 5s": {"electrons_per_atom": 1.7, "centre_eV": -6.93, "lower_mark_eV": -7.4, "upper_mark_eV": -4.7}, "Sn 5p": {"electrons_per_atom": 3.7, "centre_eV": -1.44, "lower_mark_eV": -2.7, "upper_mark_eV": -0.4}}, "states_at_the_fermi_level_per_eV_per_atom": 0.54, "mean_states_per_eV_per_atom_in_ranges_from_the_fermi_level": {"−1.5 to 0 eV": 0.7, "−0.3 to 0 eV": 0.54, "0 to 0.3 eV": 0.43, "0 to 1.5 eV": 0.51}, "shares_at_the_fermi_level_percent": {"In 5p": 47, "Sr 4d": 34, "Sn 5p": 10, "In 5s": 4, "the rest": 4}, "states_at_the_fermi_level_per_eV_per_atom_of_its_element": {"Sr 4d": 0.37, "In 5s": 0.054, "In 5p": 0.61, "Sn 5s": 0.032, "Sn 5p": 0.66}}, "ground_state": {"method": "r²SCAN", "program": "our DFT code", "energy_above_hull_meV_per_atom": 62, "magnetic_order": "none"}, "notes_on_the_results": {"notes": ["Within 1.5 eV of the Fermi level the density of states, per eV and atom and averaged over about 0.1 eV, is highest (1.03) at −1.40 eV. It stays above half of that from −1.83 to +0.08 eV, which reaches beyond those 1.5 eV. Within 1.5 eV of the Fermi level it is lowest (0.37) at +0.25 eV."]}, "run_times": {"this_property": ["Our DFT code, r²SCAN single point with density of states, 2 runs (12 atoms, 245 k-points, 1,296-point k-mesh for the density of states): 58 to 61 s each on 16 vCPUs (AMD EPYC).", "Of these, the runs added for the analysis of the shells (methods run: r²SCAN) used 15 vCPU-minutes.", "Of these, the runs added for the analysis of the Fermi level (methods run: r²SCAN) used 16 vCPU-minutes.", "A calculation may also rest on runs that weren't added for it."]}}